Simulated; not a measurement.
{"formula": "CaAsS3", "space_group": "P2_1/c", "property": "band gap", "method": {"name": "HSE06, without phonons or spin–orbit coupling, but for the values that name the coupling", "program": "dft", "known_error": "In our tests on 150 semiconductors to which it gave 1 to 4 eV, HSE06 missed the measured gap by 0.3 eV on average, and was up to about 1 eV too narrow in ionic ones."}, "notes": ["Coordinates of k are in the reciprocal axes of the conventional cell."], "values": {"band_gap_eV": 3.19, "gap_type": "indirect", "valence_top_at": "zone-boundary point k = (0.5, 0.5, −0.5)", "conduction_bottom_at": "zone-boundary point k = (0.5, 0, 0)", "least_direct_gap_eV": 3.32, "least_direct_gap_at": "Γ", "band_gap_with_spin_orbit_eV": 3.18}, "structure": {"cell": {"a": 6.731, "b": 7.373, "c": 11.407, "beta": 123.82}, "sites": [["Ca", "4e", 0.2137, 0.1201, 0.2565], ["As", "4e", 0.1474, 0.6151, 0.0712], ["S", "4e", 0.0791, 0.1813, 0.9255], ["S", "4e", 0.2822, 0.7032, 0.9485], ["S", "4e", 0.406, 0.0152, 0.767]], "relaxed_in": "r²SCAN", "starting_structure": "a calculated one from the Alexandria database"}, "ground_state": {"method": "r²SCAN", "program": "dft", "energy_above_hull_meV_per_atom": 53, "band_gap_eV": 2.51, "magnetic_order": "none"}, "notes_on_the_results": {"notes": ["The gap with spin–orbit coupling is HSE06's, less the 0.01 eV that the coupling takes from the gap in r²SCAN on this structure."]}, "run_times": {"this_property": ["HSE06 single point with band energies (20 atoms, 24 k-points, bands at 6 k-points): 39 s on 16 vCPUs (AMD EPYC).", "r²SCAN+SOC single point with band energies (20 atoms, 24 k-points, with a search for the band edges over many further k-points): 24 s on 16 vCPUs (AMD EPYC).", "Together these used 17 vCPU-minutes.", "Of these, the runs added for a study of the band edges with spin–orbit coupling (methods run: r²SCAN+SOC) used 6.4 vCPU-minutes.", "A calculation may also rest on runs that weren't added for it."]}}